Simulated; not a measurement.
{"formula": "RbFe2Se3", "space_group": "Cmcm", "property": "relaxed structure and formation energy", "method": {"name": "r²SCAN+rVV10", "program": "dft", "known_error": "On compounds with a large volume per atom in our tests, it missed measured formation enthalpies by 0.06 eV per atom and volumes by 1.7% on average. Its competing phases and elements may have used any of our builds. Put on one zero, their energies agreed within 0.13 meV per atom in nine of ten, but about one magnetic run in fifty ended in another state."}, "notes": ["The hull is built from a list of measured and predicted phases of these elements, in the same method. Most of those were relaxed by a learned potential and then loosely by DFT, which in a few left the potential's cell as it was.", "In our tests the cohesive energies of 22 transition metals missed by 0.4 eV per atom on average, and a compound carries its elements' errors in proportion.", "A label such as Se1 counts that element's sites, in the structure's order.", "The formation energy is relative to bcc Rb, ferromagnetic bcc Fe and trigonal Se.", "Our list of phases has no other structure of this formula, so none was compared.", "Its gap is called direct or indirect in the zone of the magnetic cell, which is twice as large as the crystal's primitive cell and folds its bands.", "Without a U, the gap in r²SCAN+rVV10 of a compound with moments on an open d shell can be several times too narrow.", "r²SCAN+rVV10 can choose the wrong magnetic order, or give one to a crystal that really has none."], "structure": {"cell": {"a": 9.405, "b": 11.617, "c": 5.692}, "sites": [["Rb", "4c", 0, 0.1645, 0.25], ["Fe", "8e", 0.357, 0, 0], ["Se", "4c", 0, 0.6246, 0.25], ["Se", "8g", 0.2207, 0.8846, 0.25]], "relaxed_in": "r²SCAN+rVV10", "before_relaxation": {"source": "a calculated one from the Materials Project", "space_group": "Cmcm", "cell": {"a": 9.685, "b": 12.141, "c": 5.454}, "sites": [["Rb", "4c", 0, 0.1657, 0.25], ["Fe", "8e", 0.3691, 0, 0], ["Se", "4c", 0, 0.6296, 0.25], ["Se", "8g", 0.2312, 0.8876, 0.25]]}}, "values": {"formation_energy_eV_per_atom": -0.786, "energy_above_hull_meV_per_atom": 0, "cohesive_energy_eV_per_atom": 3.92, "band_gap_eV": 1.2, "gap_is_direct": false, "least_direct_gap_eV": 1.27, "density_g_per_cm3": 4.64, "volume_Å3_per_atom": 25.91, "magnetic_order": "antiferromagnetic", "kind_of_order_is_decided_in_this_method": true, "net_moment_μB_per_formula_unit": 0.0, "dimensions_of_bonding": 3, "is_polar": false, "nearest_neighbours_Å": {"Fe–Se": 2.34, "Rb–Se": 3.57}, "neighbours": {"Rb": "10 Se at 3.57 to 3.86 Å", "Fe": "4 Se (2 at 2.34 and 2 at 2.44 Å) and 3 Fe (1 at 2.69 and 2 at 2.85 Å) [FeSe₄ tetrahedron, angles 107 to 113°]", "Se1": "4 Fe at 2.44 Å and 2 Rb at 3.76 Å", "Se2": "2 Fe at 2.34 Å (75° apart) and 4 Rb (2 at 3.57, 1 at 3.67 and 1 at 3.86 Å)"}, "lowest_mixture_of_other_formulas": [{"formula": "RbFeSe2", "space_group": "C2/c", "share_of_atoms": 0.667, "formation_energy_eV_per_atom": -0.933, "structure_is_from": "the Materials Project"}, {"formula": "FeSe", "space_group": "P4/nmm", "share_of_atoms": 0.333, "formation_energy_eV_per_atom": -0.382, "structure_is_from": "the Materials Project"}], "energy_above_that_mixture_meV_per_atom": -37}, "measured": ["The measured magnetic order is antiferromagnetic, in stripes, with ferromagnetic rungs and antiferromagnetic legs, at 5 K, by neutron scattering, on a powder (Wang et al., arXiv:1607.00639, 2016).", "A real order can be non-collinear, or repeat over a longer distance than any of the few arrangements that are calculated."], "notes_on_the_results": {"notes": ["DFT reaches this structure both by itself and after a learned potential has taken the relaxation's first steps. No distortion of lower symmetry was looked for, except any that an order of spins or orbitals brings, so the crystal may be unstable against one.", "Through its 4 Se, Fe shares edges with 3 Fe, and corners with 2 Fe (Fe–Se–Fe 107°). That count leaves out Rb."]}, "run_times": {"relaxation_and_ground_state": ["r²SCAN+rVV10 single point (12 atoms, 32 k-points, spin-polarised): 43 s on 4 vCPUs (AMD EPYC).", "r²SCAN+rVV10 single point, 7 runs (spin-polarised, light settings): from 34 s (24 atoms, 90 k-points) to 57 s (12 atoms, 180 k-points) on 16 vCPUs (AMD EPYC), summing to 4.8 min.", "r²SCAN+rVV10 relaxation, 16 runs: from 9 s (12 atoms, 128 k-points, 2 steps) to 2.3 min (24 atoms, 60 k-points, spin-polarised, 10 steps) on 16 vCPUs (AMD EPYC), summing to 9.1 min.", "r²SCAN+rVV10 single point, 2 runs (12 atoms): 13 s (168 k-points, light settings) and 16 s (32 k-points, spin-polarised) on 4 vCPUs (AMD EPYC).", "r²SCAN+rVV10 single point, 66 runs: from 8 s (12 atoms, 180 k-points, light settings) to 77 s (24 atoms, 168 k-points, spin-polarised) on 16 vCPUs, summing to 26 min.", "r²SCAN+rVV10 single point with band energies, 3 runs (24 atoms, 64 k-points, spin-polarised): from 35 s (bands at 9 k-points) to 66 s (bands at 58 k-points) on 16 vCPUs (AMD EPYC), summing to 2.7 min.", "Together these used 11 vCPU-hours."]}}